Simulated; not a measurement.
{"step": "Ti(CH3)* + H* → Ti* + CH4*", "face": "TiSi(210)", "about": "Part of a network of reactions for the thermal atomic layer deposition of TiSi on itself. The slab was cut from the crystal at rev-vdW-DF2's lattice (a = 6.520, b = 3.632, c = 4.994 Å), and is 8.2 Å thick, with its lowest 56% of atoms held and Si outermost. In rev-vdW-DF2 it had the lowest surface energy of 38 endings of 9 low-index faces that aren't polar, each in its smallest cell, at chemical potentials midway between those of the film's equilibria with its two neighbouring solids. In rev-vdW-DF2's tests of this slab with Cl, CO and an adatom, a finer k-mesh than the energies' moved an energy of adsorption by up to 0.005 eV (0.3%), a wider cell (where the site was the same) by 0.006 eV (0.4%), and more held layers by 0.03 eV (1.6%), where the percentages are of those energies' mean size.", "method": "Plane-wave PAW DFT in our DFT code. rev-vdW-DF2 made the structures and vibrations, from starts that learned potentials proposed, and r²SCAN+rVV10, optB88-vdW and RPBE are single points on those structures. optB88-vdW is close kin to rev-vdW-DF2, so their agreement shows little, and RPBE has no dispersion, so it binds large fragments too weakly. A star marks what is adsorbed. Each fragment is alone in its cell on a clean face, where a film that grows is crowded and rough. Energies are electronic, with no zero-point energy unless they say so. The slab is Ti32Si32, with its lowest 36 atoms held, in a cell of 0.97 nm² by 25 Å, with a dipole correction. Its k-mesh is 2×2 shifted for structures and 3×3 shifted for energies, which are extrapolated from a Gaussian smearing of 0.2 eV. Each energy had a search for lower electronic states. rev-vdW-DF2's also tested for a magnet, and the other methods have spin only where it found one. Wavenumbers are with the slab held still, so by the reduced mass the stretch of a bond to one of its atoms is too low, by up to about half where that atom is much the lighter. Reactants and products are each at their lowest found, and apart, from runs that aren't among those timed here. Atoms count as bonded within 1.22 times the sum of their covalent radii plus 0.1 Å, and hollows of different stacking aren't told apart.", "search": "The learned potential PET-MAD began 36 scans and 80 guesses with the bonds half made, and refined the lowest, which it also tried at 24 other places. Another learned potential climbed from 32 copies of the lowest tops. DFT tried 2 of the lowest paths, and a lower one may exist. Moves between sites and conformers are taken to be faster than the step. One calculator jumped between all these structures, which is the likely cause of any warning on its trajectory's energy.", "known_errors": ["Against 15 barriers of small molecules on Ru, Rh, Ir and NiAl, derived from measurements (three are those of functionals that match molecular beams, one of them RPBE), the mean absolute error was 0.41 eV (46% of the mean size) in rev-vdW-DF2, 0.50 (55%) in r²SCAN+rVV10, 0.35 (39%) in optB88-vdW and 0.16 (18%) in RPBE. On average rev-vdW-DF2 put the 7 from the gas 0.56 eV (77%) too low, the 5 splittings on the surface 0.29 eV (31%) too low and the 3 recombinations 0.28 eV (22%) too high. In rev-vdW-DF2, 29 differences between them of over 0.2 eV (0.87 on average) were 58% off, and 86% had the right sign. So rev-vdW-DF2 missed our pass mark (0.2 eV and 25%, with differences under 50% off and 85% right in sign). RPBE met it. Trends between faces are barely tested. No measured case had a halogen, a precursor or a large ligand, or was on Mo or a silicide.", "In all 26 whole reactions that were checked against tabulated enthalpies (of metal halides, carbonyls and RuO₄), all four methods put the way from the gaseous precursor to the film too far uphill, by a mean 1.6 to 1.9 eV a molecule (47% to 57% of the mean size). Their spread doesn't show this error, and how it's shared among the steps is unknown.", "A random 162 steps were searched again on PET-MAD alone, about three times as hard and from another seed. In rev-vdW-DF2 its top was over 0.1 eV lower (about 14% of a typical barrier) in 24, and that much higher in 11. Only 10 of the lower ones were converged saddles that lead to the products, and those were at most 0.5 eV lower.", "As a test of the program alone, VASP made r²SCAN+rVV10 single points on the same structures for 1099 steps of smaller fragments without spin. Its barriers differed from our DFT code's by a mean 0.004 eV (0.6% of their mean size), and by at most 0.03."], "outcome": "The top is a saddle that was converged on DFT's forces, with a negative curvature along its mode. DFT relaxations from its two sides gave the structures before and after it. Those could stop at 0.05 eV/Å, so either may be a shelf and no true minimum. It's the highest point of a path of several stages, not all of which DFT followed.", "top_above_the_reactants_eV": {"rev-vdW-DF2": 0.53, "r²SCAN+rVV10": 0.65, "optB88-vdW": 0.52, "RPBE": 0.33, "range": "0.32 eV, 63% of their mean size (0.13 eV without RPBE)"}, "reaction_energy_eV": {"rev-vdW-DF2": 0.32, "r²SCAN+rVV10": 0.26, "optB88-vdW": 0.26, "RPBE": 0.08, "range": "0.24 eV, 104% of their mean size (0.06 eV without RPBE)", "signs": "agree"}, "rates": {"about": "By transition-state theory, at kT/h over the highest in free energy of the top and the two sides, with no tunnelling, diffusion or count of equivalent paths. Where two fragments meet, a constant is per site, and is to be multiplied by both coverages. The adsorbate's atoms vibrate harmonically on a rigid slab, with imaginary modes and those under 50 cm⁻¹ raised to that, which understates the entropy of what is loosely bound.", "°C": [200, 300, 400], "forward": {"rev-vdW-DF2_zero_point_change_to_the_top_eV": -0.01, "rev-vdW-DF2_prefactor_over_the_top_at_300_°C_per_s": "2.4e+13", "log10_rate_constant_per_s": {"rev-vdW-DF2": [7.8, 8.8, 9.5], "r²SCAN+rVV10": [6.5, 7.8, 8.6], "optB88-vdW": [7.8, 8.8, 9.6], "RPBE": [9.9, 10.5, 11.0], "range": [3.4, 2.7, 2.4], "range_without_RPBE": [1.3, 1.0, 1.0]}}, "backward": {"rev-vdW-DF2_zero_point_change_to_the_top_eV": -0.15, "rev-vdW-DF2_prefactor_over_the_top_at_300_°C_per_s": "6.3e+11", "log10_rate_constant_per_s": {"rev-vdW-DF2": [11.1, 11.2, 11.3], "r²SCAN+rVV10": [9.3, 9.7, 10.1], "optB88-vdW": [10.6, 10.8, 11.0], "RPBE": [10.8, 10.9, 11.1], "range": [1.8, 1.5, 1.2], "range_without_RPBE": [1.8, 1.5, 1.2]}}}, "in_rev-vdW-DF2": {"apart": {"Ti(CH3)*": "Ti to 2 Si and 3 Ti; C to 1 Ti", "H*": "H to 1 Si and 2 Ti", "Ti*": "Ti to 3 Si and 2 Ti", "CH4*": "no bond to the slab"}, "along_the_path": {"before": {"eV_against_the_top_on_the_structures_mesh": -0.48, "parting_Ti1–C2_Å": 2.07, "forming_C2–H6_Å": 2.59, "bonded": "Ti to 3 Si and 2 Ti; H to 1 Ti"}, "top": {"eV_against_the_top_on_the_structures_mesh": 0.0, "parting_Ti1–C2_Å": 2.1, "forming_C2–H6_Å": 1.46, "bonded": "Ti to 3 Si and 2 Ti; H to 1 Ti"}, "after": {"eV_against_the_top_on_the_structures_mesh": -0.19, "parting_Ti1–C2_Å": 2.36, "forming_C2–H6_Å": 1.14, "bonded": "Ti to 3 Si and 2 Ti"}}, "at_the_top": {"bonds_to_the_slab_Å": {"Ti1–Ti(s)": [2.61, 2.71], "Ti1–Si(s)": [2.63, 2.79, 2.84], "H6–Ti(s)": [2.12]}, "own_bonds_Å": {"Ti1–C2": 2.1, "C2–H3": 1.12, "C2–H4": 1.11, "C2–H5": 1.09, "Ti1–H6": 1.79}, "bader_charge_e": 0.61, "bader_charges_e": {"Ti1": 1.03, "C2": -0.29, "H3": 0.01, "H4": -0.0, "H5": 0.06, "H6": -0.2}, "work_function_eV": {"clean": 4.59, "with_it": 3.76}, "d_band_centre_of_the_bonded_atoms_when_clean_eV": 1.05, "largest_move_of_a_slab_atom_Å": 0.14, "wavenumbers_cm-1": "862i 76 107 135 163 207 222 411 427 785 866 1158 1347 1406 1620 2778 2872 3064", "structure_Å": "Ti1 0.00 0.00 1.35; C2 1.23 0.43 3.00; H3 0.65 1.38 3.09; H4 0.72 -0.39 3.56; H5 2.23 0.59 3.43; H6 1.76 0.07 1.69; Si(s) 0.44 1.44 -0.80; Ti(s) -1.12 -0.65 -0.92; Ti(s) 2.07 -0.41 -0.35; Si(s) -1.74 1.88 0.12; Si(s) 0.46 -2.45 0.11"}}, "run_times": ["a search for a fragment's poses with the learned potential PET-MAD (69 atoms): 138 s on 16 vCPUs (AMD EPYC).", "a search for a step's saddles with the learned potential PET-MAD (70 atoms): 2,406 s on 16 vCPUs (AMD EPYC).", "rev-vdW-DF2 search for a saddle and its ends in our DFT code, with the learned potential PET-MAD choosing the steps (70 atoms): 7,995 s on 16 vCPUs (Intel Xeon).", "rev-vdW-DF2 relaxation of a slab in our DFT code (64 atoms): 52 s on 16 vCPUs (Intel Xeon).", "rev-vdW-DF2 single point on a slab in our DFT code, with a search for lower electronic states, 3 runs (64 to 70 atoms): 60 to 247 s each on 16 vCPUs (AMD EPYC, Intel Xeon).", "r²SCAN+rVV10 single point on a slab in our DFT code, with a search for lower electronic states, 2 runs (64 to 70 atoms): 252 to 346 s each on 16 vCPUs (Intel Xeon).", "optB88-vdW single point on a slab in our DFT code, with a search for lower electronic states, 2 runs (64 to 70 atoms): 24 to 72 s each on 16 vCPUs (AMD EPYC, Intel Xeon).", "RPBE single point on a slab in our DFT code, with a search for lower electronic states, 2 runs (64 to 70 atoms): 32 to 39 s each on 16 vCPUs (Intel Xeon).", "searches for saddles and their ends with a learned potential, and not DFT (70 atoms): 18 s on one shared H100.", "rev-vdW-DF2 force constants of an adsorbate by finite differences in our DFT code (70 atoms): 445 s on 16 vCPUs (AMD EPYC)."]}